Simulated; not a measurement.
{"formula": "TaMoNi14", "space_group": "P4/mmm", "property": "electric field gradients and quadrupole couplings", "method": {"name": "r²SCAN", "program": "our DFT code", "known_error": "In our tests on 74 crystals, none a known magnet or with a U, 83 quadrupole couplings lay typically 10% from the measured ones, but small ones can be far off, and in four salts with nearly degenerate d orbitals Fe's Mössbauer splittings were mostly 1.6 to 3 times too large."}, "notes": ["The gradients are for atoms at rest. Vzz is the tensor's principal value of largest size. A coupling is the size of eQVzz/h, for the isotope's tabulated quadrupole moment Q (Stone, IAEA, INDC(NDS)-0833, 2021). A site's number counts its element's sites in the structure's order.", "Spin–orbit coupling is left out, which can move the gradients at and beside Ta. In our tests it moved some heavy elements' by next to nothing, and Bi's in Bi₂Se₃ by over half.", "The gradients are those of the magnetic state, whose order, uneven filling of the orbitals or slight distortion can give a site a gradient or an asymmetry that the structure's symmetry forbids. Where it makes a site's atoms differ, the largest is given. An NQR line leaves out the hyperfine field of that order, which would split it.", "The remaining notes are on the crystal's structure and ground state.", "r²SCAN can give a metal moments that are too large, or that the real one lacks, and can choose the wrong order."], "caution": "Some of these results are doubtful; see the notes after them.", "structure": {"cell": {"a": 5.05, "c": 6.998}, "sites": [["Ta", "1a", 0, 0, 0], ["Mo", "1c", 0.5, 0.5, 0], ["Ni", "1b", 0, 0, 0.5], ["Ni", "1d", 0.5, 0.5, 0.5], ["Ni", "2e", 0, 0.5, 0.5], ["Ni", "2f", 0, 0.5, 0], ["Ni", "8r", 0.2518, 0.2518, 0.2562]], "relaxed_in": "r²SCAN", "starting_structure": "a calculated one from the Alexandria database"}, "values": {"sites": {"Ta": {"Vzz_1e21_V_per_m2": -1.73, "asymmetry": 0.0, "isotope": "181Ta", "quadrupole_coupling_size_MHz": 132, "highest_NQR_line_MHz": 28.3}, "Mo": {"Vzz_1e21_V_per_m2": 1.31, "asymmetry": 0.0, "Vzz_axis": "along c", "isotope": "95Mo", "quadrupole_coupling_size_MHz": 0.698, "highest_NQR_line_MHz": 0.21}, "Ni1": {"Vzz_1e21_V_per_m2": -5.32, "asymmetry": 0.0, "isotope": "61Ni", "quadrupole_coupling_size_MHz": 20.8, "highest_NQR_line_MHz": 10.4}, "Ni2": {"Vzz_1e21_V_per_m2": -5.64, "asymmetry": 0.0, "isotope": "61Ni", "quadrupole_coupling_size_MHz": 22.1, "highest_NQR_line_MHz": 11.0}, "Ni3": {"Vzz_1e21_V_per_m2": -1.42, "asymmetry": 0.2, "isotope": "61Ni", "quadrupole_coupling_size_MHz": 5.55, "highest_NQR_line_MHz": 2.79}, "Ni4": {"Vzz_1e21_V_per_m2": -3.77, "asymmetry": 0.3, "isotope": "61Ni", "quadrupole_coupling_size_MHz": 14.8, "highest_NQR_line_MHz": 7.49}, "Ni5": {"Vzz_1e21_V_per_m2": 1.28, "asymmetry": 0.46, "isotope": "61Ni", "quadrupole_coupling_size_MHz": 5.0, "highest_NQR_line_MHz": 2.58}}}, "ground_state": {"method": "r²SCAN", "program": "our DFT code", "energy_above_hull_meV_per_atom": 39, "magnetic_order": "ferromagnetic", "kind_of_order_is_decided_in_this_method": false}, "notes_on_the_results": {"notes": ["At Mo, a coarser mesh of k-points changes the gradient by 5%.", "By Löwdin's projections, Mo's d orbitals hold 5.42 electrons, and dxy + dx²−y² − (dxz + dyz)/2 − dz² is +0.05, with z along the axis of Vzz. These counts move charge from anions to cations, so they compare only between sites with like neighbours, and to about 0.03 electron. A positive imbalance makes Vzz more positive, but uneven p orbitals, which aren't counted, often outweigh it.", "The gradient at Ni1, Ni2, Ni3, Ni4 and Ni5 is less sure than the known error says. In our repeats of gradients over 0.3 × 10²¹ V/m² that passed our other checks, our DFT code's and VASP's sizes differed by over a quarter at 17 of 48 sites of Ni and 12 of 44 of Ir, against 4% of all others.", "At Ta, Ni1, Ni2, Ni3, Ni4 and Ni5, a coarser mesh of k-points may change the gradient by up to a quarter, or by 0.04 × 10²¹ V/m² where it is small.", "The remaining notes are on the crystal's structure and ground state.", "The magnetic order is undecided, since the lowest states are too close to rank with confidence."]}, "run_times": {"this_property": ["Our DFT code, r²SCAN single point with electric field gradients, 2 runs (16 atoms, spin-polarised): 35 s (490 k-points) and 2.3 min (1,134 k-points) on 16 vCPUs.", "Our DFT code, r²SCAN single point (16 atoms, 1,200 k-points, spin-polarised): 3.3 min on 16 vCPUs (Intel Xeon).", "Together these used 99 vCPU-minutes."]}}